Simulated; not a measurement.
{"material": "amorphous SiO₂/largely crystalline HfO₂ with an oxide layer of 75% Al and 25% P", "family": "dipole layers between amorphous silica and largely crystalline hafnia", "design": {"dopant": "Al", "codopant": "P", "share": 25}, "added_cations_1e14_per_cm2": {"Al": 5.44, "P": 1.81}, "method": "Learned potentials made this structure. NEP89 quenched the two films, and PET-MAD relaxed them, and then, with every mass set to 25 u, melted the middle of the stack at 5000 K, held it at 3200 K for 4.5 ps, cooled it to 1400 K in 9 ps and then to 100 K, and relaxed it. r²SCAN at 500 eV (PAW, Γ point, dipole correction) then relaxed it for up to 12 steps, towards 0.12 eV/Å. Atoms tagged 0 stayed where the potentials put them, and those tagged 2 moved as one body. The undoped stacks' and crystalline oxides' values were calculated beforehand in the DFT code, with the same PAW files. A threshold shift is the vacuum step of a blank, which is the same stack with a layer of HfO₂, less this stack's. In trials with P alone, no chain of bonds joined the silica to the hafnia in 3 of 16 cells. The shift of such a cell is that of two separate faces with the oxide between them, and not of a bonded gate stack.", "check_against_measurements": "This method missed its check: for six elements, differences between mean shifts were 0.32 V off, where 0.25 was allowed and predicting no change gives 0.44. That supports a large change's direction, and not its size. The other quantities are unchecked. Measured with Al alone, in other stacks: +40 mV for each 10¹⁴/cm² (Suarez-Segovia et al., IEEE Electron Device Letters), and +0.12 V for 0.56 nm of its oxide (Zheng et al., IEEE Transactions on Electron Devices, 2022). No measured shift was compared for P.", "limits": "There is no silicon channel, gate metal or fixed charge, and the layer was put at the interface by hand. The potentials have no explicit long-range electrostatics. PET-MAD's energies favour large dipoles more than r²SCAN's do, so it probably exaggerates differences between layers. The slab's free faces can set its gap. The melt's height is fixed by an assumed volume for each oxide, which the added thickness mostly repeats.", "note": "This is one small glass. Its step scatters from glass to glass by 0.6 to 1.2 V, depending on the layer, so only the mean of many is a prediction. A state's shares are as the DFT code divides it among the atoms, and another division would give other shares.", "zero_of_the_shifts": "The blank only adds HfO₂ to HfO₂, which should shift nothing, yet its vacuum step lies 0.26 ± 0.05 V from that of the stack with no layer, for an unknown cause. So the zero of these shifts is unsure by about that much, and those from the blank were mostly more negative than the measured ones.", "threshold_shift_of_all_cells_V": {"mean": 0.041, "standard_error": 0.094, "cells": 127, "mean_from_the_stack_with_no_layer": 0.302}, "r2SCAN": {"vacuum_step_hafnia_less_silica_eV": -1.767, "slab_gap_eV": 3.849, "highest_filled_state_shares": {"Si": 0.02, "O": 0.95, "Hf": 0.01, "Al": 0.02, "P": 0.0}, "lowest_empty_state_shares": {"Si": 0.0, "O": 0.39, "Hf": 0.61, "Al": 0.0, "P": 0.0}, "threshold_shift_V": -0.146, "largest_force_left_eV_per_angstrom": 0.087, "dopants": {"Al": {"effective_coordination_number": 4.22, "oxygen_bond_angstrom": 1.79, "share_of_its_oxygens_on_Si": 0.3, "share_of_its_oxygens_on_Hf": 0.65}, "P": {"effective_coordination_number": 3.98, "oxygen_bond_angstrom": 1.531, "share_of_its_oxygens_on_Si": 0.12, "share_of_its_oxygens_on_Hf": 0.5}}, "Si_O_Si_bridges": 43, "oxygens_on_one_Si": 10, "O_O_bonds": 0}, "structure_from_the_learned_potentials": {"cell_angstrom": [10.5, 10.5, 29.0], "elements": "Si Si O O O O Si Si O Si Si Si O O Si O O O O O Si Si Si O Si Si O O Si Si O Si O O O O O Si Si O O O O O O O O O O O Si O Si O O O Si O O O Si O O O O O O O O Si Si O O O O O O O O Hf Hf O Hf Hf O O Hf O O Hf Hf O O O Hf O O O O O O O Hf O O Hf Hf Hf Hf O O Hf Hf O O O Hf Hf O O O O O O Hf O O Hf Hf O O O O Hf O O Hf O O O Hf O Hf O O O O O Al O O O Al Al O O O O O P P Al O O Al Al", "tags": "0101000101110111110101010110000011101111000110111011010110100001100110101222221122222221122112121212111111122221122122211121221212122111112211111111111111111111111111", "positions_angstrom": [[0.085, 1.847, 6.411], [1.105, 8.202, 9.455], [5.733, 1.923, 9.074], [3.832, 2.552, 12.692], [9.48, 2.924, 5.78], [9.494, 8.159, 6.351], [8.336, 3.964, 6.407], [3.358, 6.483, 13.409], [6.788, 7.422, 6.122], [2.879, 2.632, 11.362], [6.806, 2.009, 10.284], [2.202, 10.241, 11.686], [6.843, 3.628, 5.832], [6.174, 6.062, 16.005], [5.271, 7.551, 11.246], [5.556, 3.489, 14.609], [5.971, 6.138, 10.977], [7.766, 7.81, 13.853], [8.656, 5.58, 6.303], [3.713, 10.019, 12.165], [0.212, 9.227, 6.702], [10.492, 3.132, 11.613], [4.4, 2.756, 8.679], [10.076, 1.59, 11.89], [8.275, 7.118, 6.783], [8.85, 6.986, 9.844], [1.615, 9.098, 10.688], [4.267, 8.167, 5.34], [3.259, 9.254, 6.09], [3.869, 7.798, 8.458], [1.657, 8.867, 5.979], [5.261, 3.991, 6.094], [9.86, 9.368, 17.831], [8.374, 5.512, 10.277], [4.016, 5.046, 13.182], [4.216, 2.88, 5.468], [4.189, 7.447, 12.417], [10.084, 0.411, 12.983], [7.146, 5.053, 11.23], [3.642, 3.228, 10.04], [1.594, 2.156, 5.862], [10.28, 0.24, 6.215], [2.362, 7.375, 8.886], [4.719, 8.061, 9.819], [1.077, 10.272, 12.893], [8.092, 7.309, 8.404], [8.272, 1.703, 9.622], [1.562, 3.497, 11.753], [6.779, 3.54, 10.877], [3.715, 9.208, 7.661], [8.724, 4.742, 13.732], [8.497, 7.922, 11.119], [5.203, 6.975, 6.019], [7.515, 5.231, 12.796], [8.313, 3.641, 7.988], [0.278, 8.552, 15.229], [7.909, 8.602, 12.465], [0.012, 2.103, 8.013], [10.455, 7.094, 9.724], [4.516, 6.73, 7.459], [3.172, 1.799, 6.139], [5.078, 5.465, 5.394], [3.427, 1.845, 7.75], [9.715, 3.928, 12.776], [10.064, 3.501, 10.101], [3.462, 0.288, 5.583], [4.916, 3.97, 7.706], [8.827, 9.922, 12.693], [6.342, 0.996, 11.421], [9.313, 2.744, 8.881], [4.102, 3.607, 13.96], [0.502, 9.185, 8.321], [6.877, 0.878, 18.291], [4.342, 4.285, 21.847], [1.865, 2.53, 23.605], [4.674, 6.035, 23.659], [9.924, 2.528, 23.66], [1.866, 6.032, 23.606], [5.436, 8.415, 15.694], [0.904, 6.797, 14.829], [3.232, 9.532, 22.132], [7.114, 9.534, 23.604], [5.819, 7.781, 23.234], [0.568, 4.277, 23.234], [4.342, 0.783, 21.848], [1.814, 7.783, 21.646], [0.567, 7.779, 23.233], [2.197, 3.821, 18.15], [7.446, 9.66, 15.851], [0.57, 0.778, 23.235], [8.482, 9.531, 22.132], [9.934, 4.342, 18.645], [5.769, 5.494, 19.375], [9.594, 0.78, 21.847], [4.309, 4.166, 18.895], [7.064, 7.778, 21.646], [1.988, 8.626, 17.48], [1.865, 9.53, 23.605], [8.634, 9.468, 19.984], [7.116, 6.034, 23.606], [9.133, 6.692, 16.963], [2.808, 9.549, 20.035], [7.512, 4.188, 19.457], [3.05, 2.69, 20.12], [9.639, 5.872, 14.48], [2.584, 7.782, 19.1], [1.155, 4.746, 19.57], [3.231, 6.034, 22.132], [5.817, 0.781, 23.234], [4.674, 9.531, 23.659], [7.112, 2.53, 23.604], [2.313, 0.934, 19.485], [7.57, 7.57, 15.876], [9.925, 6.029, 23.657], [1.814, 4.282, 21.649], [4.46, 7.632, 18.235], [8.481, 2.528, 22.133], [8.482, 6.029, 22.132], [4.672, 2.535, 23.66], [5.582, 9.393, 20.107], [0.45, 1.149, 19.067], [9.124, 1.355, 16.863], [9.592, 4.277, 21.848], [5.775, 2.946, 19.743], [3.232, 2.534, 22.132], [7.064, 0.781, 21.648], [8.434, 2.39, 19.994], [5.817, 4.283, 23.235], [9.535, 4.66, 16.678], [7.062, 4.283, 21.649], [8.262, 6.159, 19.97], [1.814, 0.784, 21.647], [9.593, 7.78, 21.845], [9.271, 7.698, 18.843], [7.309, 7.932, 18.049], [3.02, 5.799, 19.913], [5.806, 0.807, 19.947], [9.826, 1.103, 14.462], [4.343, 7.783, 21.845], [9.924, 9.529, 23.659], [9.032, 0.654, 18.807], [0.656, 6.744, 19.223], [6.105, 7.566, 19.527], [4.199, 0.98, 18.569], [0.972, 0.643, 16.273], [8.115, 4.083, 15.103], [0.145, 3.025, 15.895], [3.82, 5.396, 17.161], [5.42, 1.516, 17.373], [7.623, 4.218, 17.461], [6.295, 8.779, 11.819], [5.191, 0.43, 16.069], [4.538, 6.883, 16.449], [5.385, 10.382, 12.295], [5.247, 3.242, 17.196], [2.923, 3.561, 15.067], [3.294, 6.886, 15.027], [1.043, 5.465, 16.336], [5.963, 10.203, 13.915], [10.288, 1.543, 15.887], [5.996, 9.845, 15.383], [6.4, 4.204, 16.002], [1.775, 6.579, 13.078], [2.282, 1.181, 10.929], [2.484, 4.443, 16.481], [0.684, 9.423, 16.662]]}, "structure_after_r2SCAN": {"cell_angstrom": [10.5, 10.5, 29.0], "elements": "Si Si O O O O Si Si O Si Si Si O O Si O O O O O Si Si Si O Si Si O O Si Si O Si O O O O O Si Si O O O O O O O O O O O Si O Si O O O Si O O O Si O O O O O O O O Si Si O O O O O O O O Hf Hf O Hf Hf O O Hf O O Hf Hf O O O Hf O O O O O O O Hf O O Hf Hf Hf Hf O O Hf Hf O O O Hf Hf O O O O O O Hf O O Hf Hf O O O O Hf O O Hf O O O Hf O Hf O O O O O Al O O O Al Al O O O O O P P Al O O Al Al", "tags": "0101000101110111110101010110000011101111000110111011010110100001100110101222221122222221122112121212111111122221122122211121221212122111112211111111111111111111111111", "positions_angstrom": [[0.085, 1.847, 6.411], [1.093, 8.178, 9.433], [5.733, 1.923, 9.074], [3.852, 2.447, 12.611], [9.48, 2.924, 5.78], [9.494, 8.159, 6.351], [8.336, 3.964, 6.407], [3.369, 6.406, 13.269], [6.788, 7.422, 6.122], [2.878, 2.576, 11.306], [6.822, 1.984, 10.259], [2.215, 10.208, 11.625], [6.843, 3.628, 5.832], [6.153, 6.015, 15.861], [5.311, 7.514, 11.176], [5.58, 3.428, 14.462], [5.98, 6.103, 10.839], [7.793, 7.787, 13.764], [8.656, 5.58, 6.303], [3.727, 9.956, 12.078], [0.212, 9.227, 6.702], [10.509, 3.075, 11.55], [4.4, 2.756, 8.679], [10.116, 1.518, 11.743], [8.275, 7.118, 6.783], [8.876, 6.929, 9.796], [1.565, 9.056, 10.69], [4.267, 8.167, 5.34], [3.259, 9.254, 6.09], [3.869, 7.798, 8.458], [1.657, 8.867, 5.979], [5.261, 3.991, 6.094], [9.837, 9.321, 17.619], [8.391, 5.454, 10.202], [4.007, 4.961, 13.035], [4.216, 2.88, 5.468], [4.276, 7.393, 12.382], [10.109, 0.374, 12.868], [7.148, 5.027, 11.139], [3.63, 3.241, 10.022], [1.594, 2.156, 5.862], [10.28, 0.24, 6.215], [2.362, 7.375, 8.886], [4.725, 8.085, 9.797], [1.121, 10.278, 12.859], [8.092, 7.309, 8.404], [8.286, 1.691, 9.604], [1.572, 3.428, 11.752], [6.78, 3.504, 10.861], [3.715, 9.208, 7.661], [8.715, 4.708, 13.605], [8.544, 7.849, 11.08], [5.203, 6.975, 6.019], [7.512, 5.25, 12.7], [8.313, 3.641, 7.988], [0.271, 8.513, 15.025], [7.939, 8.573, 12.379], [0.012, 2.103, 8.013], [10.475, 7.032, 9.665], [4.516, 6.73, 7.459], [3.172, 1.799, 6.139], [5.078, 5.465, 5.394], [3.427, 1.845, 7.75], [9.666, 3.816, 12.694], [10.096, 3.514, 10.063], [3.462, 0.288, 5.583], [4.916, 3.97, 7.706], [8.852, 9.895, 12.584], [6.381, 0.946, 11.376], [9.313, 2.744, 8.881], [4.118, 3.536, 13.834], [0.502, 9.185, 8.321], [6.854, 0.831, 18.086], [4.327, 4.237, 21.64], [1.85, 2.482, 23.398], [4.66, 5.987, 23.452], [9.909, 2.479, 23.452], [1.851, 5.984, 23.398], [5.4, 8.362, 15.543], [0.92, 6.761, 14.652], [3.217, 9.484, 21.925], [7.099, 9.485, 23.396], [5.804, 7.733, 23.026], [0.553, 4.229, 23.027], [4.327, 0.735, 21.641], [1.799, 7.734, 21.439], [0.552, 7.73, 23.026], [2.171, 3.765, 17.97], [7.397, 9.62, 15.763], [0.555, 0.73, 23.028], [8.468, 9.482, 21.925], [9.92, 4.295, 18.472], [5.751, 5.448, 19.204], [9.579, 0.731, 21.64], [4.296, 4.116, 18.728], [7.05, 7.73, 21.439], [1.966, 8.596, 17.288], [1.85, 9.482, 23.398], [8.624, 9.423, 19.79], [7.101, 5.985, 23.399], [9.118, 6.646, 16.801], [2.769, 9.5, 19.828], [7.504, 4.146, 19.269], [3.03, 2.639, 19.922], [9.67, 5.813, 14.323], [2.563, 7.741, 18.894], [1.141, 4.7, 19.378], [3.216, 5.986, 21.925], [5.802, 0.733, 23.027], [4.659, 9.483, 23.452], [7.097, 2.482, 23.397], [2.289, 0.884, 19.278], [7.539, 7.533, 15.758], [9.91, 5.98, 23.45], [1.799, 4.233, 21.442], [4.446, 7.59, 18.054], [8.466, 2.48, 21.926], [8.467, 5.981, 21.924], [4.657, 2.486, 23.453], [5.531, 9.345, 19.933], [0.428, 1.106, 18.861], [9.12, 1.366, 16.695], [9.577, 4.229, 21.641], [5.76, 2.89, 19.557], [3.217, 2.485, 21.925], [7.049, 0.732, 21.44], [8.418, 2.336, 19.793], [5.802, 4.234, 23.028], [9.534, 4.62, 16.504], [7.047, 4.234, 21.442], [8.269, 6.112, 19.779], [1.8, 0.735, 21.44], [9.578, 7.732, 21.638], [9.269, 7.656, 18.662], [7.294, 7.894, 17.9], [3.001, 5.752, 19.722], [5.794, 0.752, 19.746], [9.802, 1.105, 14.313], [4.328, 7.735, 21.638], [9.909, 9.48, 23.452], [9.013, 0.608, 18.607], [0.649, 6.708, 19.019], [6.077, 7.523, 19.349], [4.177, 0.949, 18.38], [0.96, 0.607, 16.098], [8.108, 4.052, 14.969], [0.178, 3.004, 15.734], [3.795, 5.354, 17.014], [5.393, 1.483, 17.184], [7.611, 4.184, 17.295], [6.34, 8.739, 11.726], [5.119, 0.365, 15.918], [4.524, 6.822, 16.288], [5.394, 10.329, 12.191], [5.241, 3.21, 17.026], [2.939, 3.497, 14.941], [3.279, 6.799, 14.885], [1.04, 5.446, 16.181], [5.977, 10.157, 13.801], [10.291, 1.531, 15.726], [5.96, 9.792, 15.262], [6.396, 4.168, 15.85], [1.8, 6.545, 12.9], [2.308, 1.13, 10.835], [2.465, 4.406, 16.319], [0.665, 9.384, 16.454]]}, "run_times": ["melt and quench of 2 cells with the learned potential PET-MAD, 64 runs (166 atoms): 2,057 to 5,194 s each on 4 vCPUs (AMD EPYC, Intel Xeon).", "r²SCAN relaxation, 127 runs (166 atoms): 99 to 726 s each on 16 vCPUs (AMD EPYC, Intel Xeon).", "HSE06 single point, 4 runs (166 atoms): 439 to 823 s each on 16 vCPUs (AMD EPYC, Intel Xeon)."]}